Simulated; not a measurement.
{"formula": "BiI3", "space_group": "R-3", "property": "relaxed structure and formation energy", "method": {"name": "r²SCAN+rVV10", "program": "dft", "known_error": "On layered crystals in our tests, it missed measured formation enthalpies by 0.08 eV per atom and volumes by 1.9% on average. Its competing phases and elements may have used any of our builds. Put on one zero, their energies agreed within 0.13 meV per atom in nine of ten, but about one magnetic run in fifty ended in another state."}, "notes": ["A learned potential took the relaxation's first steps, and DFT finished it. No distortion of lower symmetry was looked for, except any that an order of spins or orbitals brings, so the crystal may be unstable against one.", "The values with spin–orbit coupling rest on a further run, with no atom moved. All the others leave it out. In our tests on four compounds of Pb, formation energies lay 0.12 eV per atom below measured enthalpies on average without the coupling, and 0.03 below with it.", "The hull is built from a list of measured and predicted phases of these elements, in the same method. Most of those were relaxed by a learned potential and then loosely by DFT, which in a few left the potential's cell as it was.", "Without spin–orbit coupling, which lowers free atoms of Tl, Pb, Bi and Po, the cohesive energy is too high.", "Without spin–orbit coupling, the gap in r²SCAN+rVV10 of a compound of Pb, Bi or Po can be far wider than the real one, as it is in PbTe and Bi₂Te₃.", "With spin–orbit coupling a gap in r²SCAN+rVV10 is usually too narrow, so it needn't be nearer the real one than the gap without."], "caution": "Some of these results are doubtful; see the notes after them.", "values": {"formation_energy_eV_per_atom": -0.513, "energy_above_hull_meV_per_atom": 0, "cohesive_energy_eV_per_atom": 2.24, "band_gap_eV": 2.72, "gap_is_direct": false, "least_direct_gap_eV": 2.74, "density_g_per_cm3": 5.7, "volume_Å3_per_atom": 42.92, "magnetic_order": "none", "formation_energy_with_spin_orbit_eV_per_atom": -0.433, "band_gap_with_spin_orbit_eV": 1.5, "least_direct_gap_with_spin_orbit_eV": 1.58, "dimensions_of_bonding": 2, "is_polar": false, "nearest_neighbours_Å": {"Bi–I": 3.08}, "neighbours": {"Bi": "6 I (3 at 3.08 and 3 at 3.10 Å) [BiI₆ octahedron]", "I": "2 Bi at 3.08 and 3.10 Å (90° apart)"}, "lowest_mixture_of_other_formulas": [{"formula": "BiI4", "space_group": "C2/m", "share_of_atoms": 0.625, "formation_energy_eV_per_atom": -0.341, "structure_is_from": "Alexandria"}, {"formula": "BiI2", "space_group": "C2/m", "share_of_atoms": 0.375, "formation_energy_eV_per_atom": -0.412, "structure_is_by_analogy": true}], "energy_above_that_mixture_meV_per_atom": -146}, "measured": ["Measured at an unlisted temperature: a = 7.516 Å and c = 20.718 Å (Zeitschrift für Kristallographie 123, 67, 1966; COD 8104287). The relaxed volume is 1.6% larger. In the measured cell, the relaxed fractional coordinates put every atom within 0.06 Å of its measured place.", "The measured enthalpy of formation is −0.39 eV per atom, at 298 K, taken here to be of the form with space group R-3 (quoted by van Hattem et al., Journal of Physical Chemistry C, 2023).", "The measured optical gap is 2.06 eV, the lowest bright exciton, at 50 K, by optical reflectance, on a single crystal, taken here to be of the form with space group R-3 (Gosetti et al., arXiv:2311.11964, 2023).", "Another published value of the optical gap is 1.71 eV, an indirect absorption edge, at an unstated temperature, from a Tauc plot, on a film, taken here to be of the form with space group R-3 (Coutinho et al., Scientific Reports, 2019).", "The measured bulk modulus is 14 ± 2 GPa, by x-ray diffraction under pressure (Yue et al., National Science Review, 2024).", "The measured melting point is 682 K (quoted by Seko et al., arXiv:1310.1546, 2013).", "The measured standard entropy is 56.17 J/(K·mol of atoms), at 298 K (quoted by van Hattem et al., Journal of Physical Chemistry C, 2023).", "The measured static permittivity is 8.6, along c (quoted by Nino et al., Final Report of DOE/IUP Grant DE-NE0000730, 2017).", "A measured enthalpy of formation is usually for about 298 K, and from the elements in their standard states. It includes zero-point motion and the heat that the compound and its elements take up from 0 K, which a calculated formation energy leaves out.", "Measured: band gap 1.67 eV.", "Measured: band gap 1.7 eV.", "Measured: cohesive energy 1.62 eV per atom (heats of formation).", "Measured: density 5.778 g/cm³ (trigonal, D0_5 type).", "Measured: density 5.7 g/cm³ (293 K).", "Measured: formation enthalpy -151 kJ/mol (298 K).", "Measured: formation enthalpy -150 kJ/mol (298 K).", "Measured: formation enthalpy -150 kJ/mol, or -0.389 eV/atom (298 K).", "Measured: optical gap 1.81 eV (298 K, absorption edge, 200 um thick, optical transmission).", "Measured: smallest direct gap 1.96 eV (single crystal, spectroscopic ellipsometry).", "Measured: volume 42.23 Å³/atom (diffraction)."], "structure": {"cell": {"a": 7.55, "c": 20.871}, "sites": [["Bi", "6c", 0, 0, 0.1666], ["I", "18f", 0.0033, 0.3353, 0.9198]], "relaxed_in": "r²SCAN+rVV10", "before_relaxation": {"source": "a measured one from the Crystallography Open Database", "space_group": "R-3", "cell": {"a": 7.516, "c": 20.718}, "sites": [["Bi", "6c", 0, 0, 0.1667], ["I", "18f", 0.002, 0.3415, 0.9195]]}}, "notes_on_the_results": {"notes": ["Through its 6 I, Bi shares edges with 3 Bi.", "The strongest bonds, judged by their lengths, form layers, and the shortest contact between those is I–I at 4.19 Å.", "The formation energy is relative to rhombohedral Bi and solid I₂.", "Another structure of this formula, one built by analogy with a form of BiBr₃, in space group C2/m, lies 2 meV per atom above the crystal, which counts as a tie, and has nearly the same volume.", "The relaxed crystal is itself among the listed phases, one from the Materials Project, and the Materials Project or the COD lists a sample in its space group.", "No moments survive from a start with parallel spins.", "The band gap is indirect, from a point near k = (0.09, 0.11, 0.76) to a point near k = (0, 0, 1). At their nearest, the two edges' k-points lie 0.18 Å⁻¹ apart. The least direct gap lies at a point near k = (0, 0, 1). Here k is in the reciprocal axes of the conventional cell."]}, "run_times": {"relaxation_and_ground_state": ["r²SCAN+rVV10 single point, 2 runs (8 atoms): 9 s (25 k-points) and 22 s (3×3×3 k-mesh, spin-polarised) on 4 vCPUs (Intel Xeon).", "r²SCAN+rVV10 relaxation (8 atoms, 3×3×3 k-mesh, 6 steps): 10 s on 4 vCPUs (Intel Xeon).", "r²SCAN+rVV10 relaxation (8 atoms, 5×5×5 k-mesh, 5 steps): 7 s on 16 vCPUs (AMD EPYC).", "r²SCAN+rVV10 single point with band energies (8 atoms, 3×3×3 k-mesh, bands at 52 k-points): 9 s on 16 vCPUs (AMD EPYC).", "r²SCAN+rVV10 single point with band energies, 2 runs (8 atoms, 3×3×3 k-mesh): 7 s (bands at 25 k-points) and 12 s (bands at 15 k-points) on 4 vCPUs.", "r²SCAN+rVV10+SOC single point with band energies, 2 runs (8 atoms, 25 k-points): 11 s (bands at 11 k-points) and 28 s (with a search for the band edges over many further k-points) on 16 vCPUs.", "Together these used 19 vCPU-minutes."]}}